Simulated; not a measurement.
{"material": "amorphous SiO₂/largely crystalline HfO₂ with an oxide layer of 50% Cs and 50% Hg", "family": "dipole layers between amorphous silica and largely crystalline hafnia", "design": {"dopant": "Hg", "codopant": "Cs", "share": 50}, "added_cations_1e14_per_cm2": {"Cs": 3.63, "Hg": 3.63}, "method": "Learned potentials made this structure. NEP89 quenched the two films, and PET-MAD relaxed them, and then, with every mass set to 25 u, melted the middle of the stack at 5000 K, held it at 3200 K for 4.5 ps, cooled it to 1400 K in 9 ps and then to 100 K, and relaxed it. r²SCAN at 500 eV (PAW, Γ point, dipole correction) then relaxed it for up to 12 steps, towards 0.12 eV/Å. Atoms tagged 0 stayed where the potentials put them, and those tagged 2 moved as one body. The undoped stacks' and crystalline oxides' values were calculated beforehand in the DFT code, with the same PAW files. A threshold shift is the vacuum step of a blank, which is the same stack with a layer of HfO₂, less this stack's.", "check_against_measurements": "This method missed its check: for six elements, differences between mean shifts were 0.32 V off, where 0.25 was allowed and predicting no change gives 0.44. That supports a large change's direction, and not its size. The other quantities are unchecked. No measured shift was compared for Cs. No measured shift was compared for Hg.", "limits": "There is no silicon channel, gate metal or fixed charge, and the layer was put at the interface by hand. The potentials have no explicit long-range electrostatics. PET-MAD's energies favour large dipoles more than r²SCAN's do, so it probably exaggerates differences between layers. The slab's free faces can set its gap. The melt's height is fixed by an assumed volume for each oxide, which the added thickness mostly repeats.", "note": "This is one small glass. Its step scatters from glass to glass by 0.6 to 1.2 V, depending on the layer, so only the mean of many is a prediction. A state's shares are as the DFT code divides it among the atoms, and another division would give other shares.", "zero_of_the_shifts": "The blank only adds HfO₂ to HfO₂, which should shift nothing, yet its vacuum step lies 0.26 ± 0.05 V from that of the stack with no layer, for an unknown cause. So the zero of these shifts is unsure by about that much, and those from the blank were mostly more negative than the measured ones.", "threshold_shift_of_all_cells_V": {"mean": -1.656, "standard_error": 0.107, "cells": 99, "mean_from_the_stack_with_no_layer": -1.392}, "r2SCAN": {"vacuum_step_hafnia_less_silica_eV": 0.093, "slab_gap_eV": 2.253, "highest_filled_state_shares": {"O": 0.95, "Si": 0.0, "Hf": 0.05, "Hg": 0.0, "Cs": 0.0}, "lowest_empty_state_shares": {"O": 0.49, "Si": 0.02, "Hf": 0.03, "Hg": 0.41, "Cs": 0.05}, "threshold_shift_V": -1.264, "largest_force_left_eV_per_angstrom": 0.102, "dopants": {"Cs": {"effective_coordination_number": 5.26, "oxygen_bond_angstrom": 3.077, "share_of_its_oxygens_on_Si": 0.43, "share_of_its_oxygens_on_Hf": 0.57}, "Hg": {"effective_coordination_number": 2.46, "oxygen_bond_angstrom": 2.083, "share_of_its_oxygens_on_Si": 0.25, "share_of_its_oxygens_on_Hf": 0.62}}, "Si_O_Si_bridges": 46, "oxygens_on_one_Si": 4, "O_O_bonds": 0}, "structure_from_the_learned_potentials": {"cell_angstrom": [10.5, 10.5, 30.0], "elements": "O O O O O Si Si O O O O O O O Si O O Si O O O Si Si Si Si O O Si O O O Si O Si O O O O O O O Si O O O Si O Si O O Si Si O O Si O Si O O Si Si O O O Si O Si O O Si O Si Hf Hf Hf Hf Hf O O O O Hf O O Hf O Hf Hf Hf O O O O Hf O Hf O O O O O O O O O O O O O O O Hf Hf O Hf O Hf O O O Hf O Hf O O O O Hf O Hf O Hf Hf Hf O O O O O O O O O Hf Hg Hg O O O Hg Hg Cs O Cs Cs O Cs O", "tags": "11101111001111100001111010001011000001101101100001000001001011000110000121212121212221212211122211122221221121121221221211112211111121221221221111111111111111", "positions_angstrom": [[2.972, 9.042, 12.856], [2.486, 7.621, 10.752], [2.063, 4.731, 10.27], [6.349, 4.383, 5.942], [7.002, 8.866, 9.598], [3.376, 7.596, 12.161], [1.578, 3.866, 11.541], [4.941, 7.589, 11.585], [3.03, 7.819, 6.295], [0.044, 4.913, 8.673], [7.693, 9.501, 12.21], [5.384, 2.781, 12.825], [4.156, 4.71, 18.786], [6.035, 5.122, 14.112], [2.465, 10.384, 12.116], [4.617, 9.996, 6.463], [5.6, 1.878, 5.949], [1.66, 4.864, 8.729], [2.139, 3.711, 7.697], [0.631, 4.528, 12.678], [7.507, 7.05, 11.457], [6.161, 4.232, 12.814], [2.48, 8.826, 9.619], [7.954, 4.515, 6.207], [6.016, 6.508, 10.968], [3.749, 8.804, 8.644], [10.024, 2.492, 7.628], [2.183, 3.877, 6.076], [5.641, 5.038, 11.483], [4.959, 3.397, 8.022], [0.898, 0.323, 12.439], [8.09, 2.788, 11.136], [3.728, 3.622, 5.646], [8.817, 10.15, 6.343], [9.662, 0.844, 5.611], [1.021, 2.878, 5.481], [1.15, 9.013, 8.641], [7.695, 3.759, 12.384], [6.162, 6.446, 9.366], [2.187, 6.271, 8.134], [0.964, 2.475, 11.005], [4.086, 2.385, 11.947], [5.723, 0.973, 8.421], [9.453, 8.575, 10.256], [2.584, 10.187, 10.517], [6.803, 7.678, 8.494], [1.872, 5.429, 5.668], [10.202, 9.527, 9.125], [5.679, 7.827, 7.325], [4.297, 2.266, 10.35], [5.149, 3.364, 6.394], [10.038, 2.383, 6.0], [9.385, 9.998, 7.844], [8.171, 4.303, 7.822], [5.798, 0.552, 6.839], [6.806, 2.497, 10.179], [9.48, 3.697, 8.57], [8.848, 3.365, 5.461], [9.025, 1.605, 11.834], [4.233, 8.568, 7.13], [7.949, 8.563, 10.908], [9.14, 3.425, 10.104], [7.244, 10.468, 6.46], [8.555, 5.945, 5.69], [9.135, 7.288, 6.41], [2.993, 3.519, 12.266], [5.467, 2.352, 9.221], [8.223, 7.359, 7.768], [0.26, 7.228, 6.587], [1.817, 6.752, 6.623], [8.934, 8.699, 5.608], [0.035, 1.198, 11.318], [1.078, 1.364, 24.103], [4.178, 6.148, 15.301], [3.672, 3.114, 23.018], [0.22, 8.623, 20.418], [8.921, 6.614, 22.995], [6.309, 10.426, 20.014], [2.556, 4.862, 22.723], [9.553, 6.61, 20.798], [7.801, 4.864, 22.71], [2.668, 3.26, 19.017], [5.043, 3.118, 24.492], [7.485, 10.108, 24.528], [6.337, 1.362, 24.114], [8.45, 3.347, 16.042], [3.673, 6.615, 23.016], [5.391, 4.637, 20.394], [8.919, 10.113, 22.994], [2.23, 3.111, 24.539], [4.484, 8.206, 18.457], [1.72, 7.795, 19.487], [4.181, 6.702, 20.708], [6.338, 4.863, 24.112], [10.288, 3.113, 24.47], [1.082, 4.861, 24.105], [9.492, 4.979, 18.654], [2.928, 6.758, 16.706], [1.711, 5.141, 19.406], [5.082, 1.37, 22.533], [5.083, 8.364, 22.531], [7.486, 6.614, 24.526], [2.228, 6.614, 24.532], [9.012, 10.111, 20.902], [7.802, 8.363, 22.707], [10.33, 1.367, 22.513], [3.764, 3.132, 20.934], [9.168, 3.142, 20.931], [10.33, 8.368, 22.515], [3.934, 10.057, 20.908], [3.292, 6.536, 13.348], [6.339, 8.361, 24.11], [8.423, 6.642, 18.998], [7.486, 3.115, 24.528], [1.082, 8.365, 24.103], [6.904, 8.147, 19.256], [3.671, 10.117, 23.015], [5.042, 10.117, 24.487], [6.242, 2.894, 20.104], [2.227, 10.114, 24.536], [6.201, 8.033, 17.196], [9.462, 8.537, 18.844], [4.965, 1.413, 20.36], [7.926, 7.023, 17.047], [10.289, 6.615, 24.469], [5.042, 6.615, 24.491], [1.05, 2.829, 20.142], [5.155, 8.566, 20.359], [3.511, 4.278, 15.418], [3.066, 6.56, 18.741], [6.919, 5.654, 19.796], [10.453, 4.648, 20.356], [8.919, 3.114, 22.995], [10.172, 1.364, 20.365], [2.554, 1.366, 22.72], [10.33, 4.862, 22.517], [1.679, 2.78, 17.335], [2.557, 8.367, 22.722], [5.08, 4.868, 22.532], [5.53, 6.01, 16.796], [10.286, 10.119, 24.469], [7.801, 1.363, 22.717], [1.023, 10.4, 20.204], [7.991, 10.028, 18.961], [10.28, 3.263, 16.945], [6.406, 8.795, 13.643], [7.068, 9.848, 17.127], [3.52, 1.012, 12.596], [3.879, 1.644, 18.718], [1.842, 4.374, 14.362], [7.064, 4.667, 16.653], [9.043, 6.066, 14.073], [10.396, 0.407, 9.95], [8.921, 0.626, 15.062], [2.111, 10.027, 17.53], [9.206, 1.077, 18.624], [4.945, 1.839, 16.031], [5.361, 8.139, 15.205]]}, "structure_after_r2SCAN": {"cell_angstrom": [10.5, 10.5, 30.0], "elements": "O O O O O Si Si O O O O O O O Si O O Si O O O Si Si Si Si O O Si O O O Si O Si O O O O O O O Si O O O Si O Si O O Si Si O O Si O Si O O Si Si O O O Si O Si O O Si O Si Hf Hf Hf Hf Hf O O O O Hf O O Hf O Hf Hf Hf O O O O Hf O Hf O O O O O O O O O O O O O O O Hf Hf O Hf O Hf O O O Hf O Hf O O O O Hf O Hf O Hf Hf Hf O O O O O O O O O Hf Hg Hg O O O Hg Hg Cs O Cs Cs O Cs O", "tags": "11101111001111100001111010001011000001101101100001000001001011000110000121212121212221212211122211122221221121121221221211112211111121221221221111111111111111", "positions_angstrom": [[2.981, 9.0, 12.793], [2.433, 7.629, 10.688], [2.046, 4.724, 10.278], [6.349, 4.383, 5.942], [7.005, 8.876, 9.573], [3.35, 7.557, 12.064], [1.643, 3.862, 11.599], [4.912, 7.544, 11.484], [3.03, 7.819, 6.295], [0.044, 4.913, 8.673], [7.803, 9.527, 12.124], [5.481, 2.766, 12.757], [4.291, 4.706, 18.25], [6.097, 5.247, 13.897], [2.515, 10.373, 12.088], [4.617, 9.996, 6.463], [5.6, 1.878, 5.949], [1.66, 4.864, 8.729], [2.139, 3.711, 7.697], [0.725, 4.428, 12.787], [7.493, 7.056, 11.411], [6.224, 4.234, 12.7], [2.473, 8.848, 9.601], [7.954, 4.515, 6.207], [6.015, 6.479, 10.917], [3.749, 8.804, 8.644], [10.024, 2.492, 7.628], [2.183, 3.877, 6.076], [5.677, 4.974, 11.344], [4.959, 3.397, 8.022], [0.948, 0.307, 12.421], [8.137, 2.764, 11.114], [3.728, 3.622, 5.646], [8.817, 10.15, 6.343], [9.662, 0.844, 5.611], [1.021, 2.878, 5.481], [1.15, 9.013, 8.641], [7.761, 3.774, 12.322], [6.184, 6.426, 9.318], [2.187, 6.271, 8.134], [1.036, 2.465, 11.012], [4.14, 2.377, 11.945], [5.723, 0.973, 8.421], [9.471, 8.525, 10.2], [2.614, 10.207, 10.486], [6.803, 7.678, 8.494], [1.872, 5.429, 5.668], [10.202, 9.527, 9.125], [5.679, 7.827, 7.325], [4.333, 2.25, 10.343], [5.149, 3.364, 6.394], [10.038, 2.383, 6.0], [9.385, 9.998, 7.844], [8.171, 4.303, 7.822], [5.798, 0.552, 6.839], [6.858, 2.477, 10.142], [9.48, 3.697, 8.57], [8.848, 3.365, 5.461], [9.076, 1.599, 11.822], [4.233, 8.568, 7.13], [7.976, 8.546, 10.86], [9.191, 3.399, 10.094], [7.244, 10.468, 6.46], [8.555, 5.945, 5.69], [9.135, 7.288, 6.41], [3.076, 3.517, 12.266], [5.492, 2.355, 9.223], [8.223, 7.359, 7.768], [0.26, 7.228, 6.587], [1.817, 6.752, 6.623], [8.934, 8.699, 5.608], [0.092, 1.204, 11.31], [1.249, 1.401, 23.535], [4.198, 5.97, 14.962], [3.843, 3.151, 22.45], [0.347, 8.646, 19.854], [9.092, 6.651, 22.427], [6.405, 10.483, 19.382], [2.727, 4.9, 22.155], [9.685, 6.641, 20.234], [7.972, 4.902, 22.143], [2.801, 3.306, 18.406], [5.214, 3.155, 23.924], [7.656, 10.146, 23.96], [6.508, 1.4, 23.547], [8.106, 3.063, 15.88], [3.844, 6.653, 22.448], [5.535, 4.654, 19.843], [9.09, 10.151, 22.426], [2.401, 3.149, 23.972], [4.57, 8.287, 17.952], [1.846, 7.812, 18.956], [4.363, 6.727, 20.161], [6.509, 4.901, 23.544], [10.458, 3.151, 23.902], [1.253, 4.899, 23.537], [9.701, 5.043, 18.081], [2.861, 6.628, 16.274], [1.898, 5.163, 18.968], [5.254, 1.407, 21.965], [5.254, 8.401, 21.964], [7.657, 6.651, 23.958], [2.399, 6.652, 23.964], [9.137, 10.142, 20.324], [7.973, 8.4, 22.14], [10.501, 1.404, 21.946], [3.864, 3.159, 20.34], [9.335, 3.176, 20.354], [10.501, 8.405, 21.947], [4.074, 10.105, 20.352], [3.203, 6.418, 13.142], [6.51, 8.399, 23.542], [8.57, 6.666, 18.423], [7.657, 3.152, 23.96], [1.253, 8.402, 23.535], [7.052, 8.167, 18.772], [3.842, 10.154, 22.447], [5.213, 10.154, 23.919], [6.354, 2.905, 19.538], [2.398, 10.152, 23.968], [6.27, 8.028, 16.736], [9.607, 8.557, 18.254], [5.05, 1.443, 19.789], [7.993, 7.001, 16.51], [10.46, 6.652, 23.902], [5.213, 6.653, 23.924], [1.164, 2.832, 19.454], [5.303, 8.62, 19.827], [3.814, 4.086, 15.137], [3.213, 6.578, 18.259], [7.056, 5.626, 19.148], [10.613, 4.686, 19.814], [9.09, 3.152, 22.427], [10.32, 1.385, 19.81], [2.725, 1.404, 22.152], [10.501, 4.9, 21.949], [1.58, 3.017, 16.691], [2.728, 8.405, 22.154], [5.251, 4.906, 21.964], [5.534, 6.092, 16.5], [10.457, 10.157, 23.901], [7.972, 1.401, 22.149], [1.154, 10.416, 19.627], [8.13, 10.043, 18.419], [10.007, 3.164, 16.612], [6.433, 8.848, 13.47], [7.23, 9.814, 16.588], [3.582, 0.987, 12.576], [3.94, 1.669, 18.124], [1.746, 3.947, 14.647], [6.901, 4.57, 16.442], [9.224, 6.125, 14.001], [10.403, 0.398, 9.952], [9.152, 0.466, 14.753], [2.244, 9.979, 16.945], [9.36, 1.084, 18.046], [5.379, 1.564, 15.65], [5.249, 8.185, 14.887]]}, "run_times": ["melt and quench of 2 cells with the learned potential PET-MAD, 64 runs (158 atoms): 2,548 to 8,130 s each on 4 vCPUs (AMD EPYC, Intel Xeon).", "r²SCAN relaxation, 119 runs (158 atoms): 164 to 1,508 s each on 16 vCPUs (AMD EPYC, Intel Xeon).", "HSE06 single point, 3 runs (158 atoms): 474 to 675 s each on 16 vCPUs (AMD EPYC)."]}